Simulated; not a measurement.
{"formula": "K2LiAlH6", "space_group": "R-3m", "property": "point defect", "of": {"defect": "interstitial K"}, "method": {"name": "r²SCAN supercell at one k-point, searched from several starting structures in PBEsol, corrected for its size, and set against HSE06's band edges", "program": "VASP 6.6.1, with our DFT code for the band edges and the permittivity, and pydefect 0.10.1 for the correction"}, "notes": ["Charges from +1 to −1 were calculated, in a supercell of 60 atoms whose images lie 9.6 Å apart. There, at one mean-value k-point, away from Γ, VASP relaxed seven defect structures with PBEsol, and then, with r²SCAN, the best at each charge that the defect held. A relaxation stops, often at its first step in the second functional, once it is predicted to gain under 4 meV more in the first or 8 meV in the second, and that gain is counted. One that runs out of steps may have up to 50 meV left. The size correction (after Kumagai and Oba) uses a static permittivity of 7.5 to 8.3 by axis.", "Only its likeliest places were calculated, so a lower one may have been missed. Only the nearest neighbours are listed, so longer bonds may be left out. HSE06 often makes so wide a gap too narrow, by a few tenths of an eV or, in the widest, by over 2 eV, so levels may lie further from one edge or both than is given, and one just inside the true gap may be missed. The edges' error also passes into the formation energies of charged states, and of those with a shallow or localised carrier.", "The remaining notes are on the crystal's structure and ground state.", "The gap in r²SCAN is typically 20 to 30% too narrow, by our tests."], "caution": "Some of these results are doubtful; see the notes after them.", "values": {"host_band_gap_eV": 3.69, "stable_charges": [1, 0], "transition_levels": [{"charges": "+1/0", "above_valence_band_eV": 3.59, "below_conduction_band_eV": 0.1, "kind": "shallow donor"}], "formation_energy_with_fermi_level_at_valence_band_top_eV": {"+1": 0.48, "0": 4.07}, "formation_energy_with_fermi_level_in_mid_gap_eV": 2.32, "growth_for_these_energies": {"chemical_potentials_from_elements_at_0_K_eV": {"K": -0.06}, "in_equilibrium_with": ["solid LiH from the Materials Project", "solid K₂Al₃ (structure by analogy)", "solid KH from the Materials Project"]}}, "structure": {"cell": {"a": 5.564, "c": 27.142}, "sites": [["K", "6c", 0, 0, 0.127], ["K", "6c", 0, 0, 0.2863], ["Li", "6c", 0, 0, 0.4075], ["Al", "3a", 0, 0, 0], ["Al", "3b", 0, 0, 0.5], ["H", "18h", 0.1445, 0.8555, 0.4608], ["H", "18h", 0.1512, 0.8488, 0.0372]], "relaxed_in": "r²SCAN", "starting_structure": "a calculated one from the Materials Project"}, "ground_state": {"method": "r²SCAN", "program": "our DFT code", "energy_above_hull_meV_per_atom": 0, "magnetic_order": "none"}, "notes_on_the_results": {"notes": ["Aligned by the mean electrostatic potential, HSE06's valence-band top lies 0.38 eV below r²SCAN's, and its conduction-band bottom 0.06 eV above r²SCAN's, whose gap is 3.25 eV with the supercell's settings. Unless it is said below, a deep level stays put while those edges move, so its depth changes by that edge's shift.", "The level (+1/0) is shallow: no deeper state of its electron was found by a search that began in PBEsol, and a hydrogen-like model with a calculated band mass of 0.45 free-electron masses binds it by roughly 0.1 eV.", "At a charge of +1, it has 4 H at 2.18 to 2.65 Å, and 2 K atoms have moved 0.6 to 0.7 Å away from it.", "By these energies the crystal can't form from H₂ at 1000 K and 1 bar (−0.71 eV for H), so the growth that needs the least of that gas is taken, whether or not it is the best. From its element at 0 K, whatever else that would form, it costs 0.06 eV less.", "With the Fermi level at the valence-band top, the formation energy is 9.10 eV at a charge of −1. By these runs that charge is never stable, and in a larger cell the defect may not keep it."], "on_the_method": {"known_error": "This sort of defect wasn't checked systematically, but donors' levels deeper than 0.1 eV were 0.4 eV from measured ones on average, and anion vacancies' 0.6 eV; formation energies were 0.5 eV off for Schottky and Frenkel pairs, nearly all in halides, and a like calculation of neutral oxygen vacancies was 0.8 eV off."}}, "run_times": {"this_property": ["Our DFT code, r²SCAN single point (20 atoms, 32 k-points): 5 s on 4 vCPUs (AMD EPYC).", "Our DFT code, HSE06 single point with band energies (20 atoms, 25 k-points, bands at 1 k-point): 47 s on 16 vCPUs (AMD EPYC).", "Our DFT code, r²SCAN single point with band energies (20 atoms, 108 k-points, bands at 4 k-points): 7 s on 4 vCPUs (AMD EPYC).", "Our DFT code, r²SCAN DFPT Γ-point phonons, permittivity and Born charges with their ground state (20 atoms, 32 k-points, further k-points of its own for the field's response): 18 s on 16 vCPUs (AMD EPYC).", "pydefect, finite-size charge corrections, 7 runs: 2 to 3 s each on 4 vCPUs (AMD EPYC), summing to 18 s.", "Its runs, timed or not, include those on the perfect crystal, and any on an element, but not those behind its hull of competing phases."]}}